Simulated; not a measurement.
{"formula": "Sr16Ti8O31", "space_group": "P-1", "property": "band gap", "method": {"name": "HSE06, without phonons or spin–orbit coupling", "program": "dft", "known_error": "In our tests HSE06 and r²SCAN disagreed on which magnets are half-metals, as on Co₂MnSi and Co₂FeSi, and we have no test of one spin's gap against measurement."}, "notes": ["HSE06 exaggerates a metal's splitting of the spins, and can make a half-metal of one that really has no such gap, or no moments.", "The calculation keeps the crystal's symmetry, so it could miss a gap that needs orbitals or charges to order, or atoms to pair.", "The remaining notes are on the crystal's structure and ground state.", "r²SCAN+U can choose the wrong magnetic order, or give one to a crystal that really has none."], "caution": "The crystal's structure or ground state is in some doubt; see the notes after the results.", "structure": {"cell": {"a": 6.868, "b": 11.022, "c": 11.745, "alpha": 117.83, "beta": 102.06, "gamma": 89.93}, "sites": [["Sr", "2i", 0.0928, 0.0271, 0.8033], ["Sr", "2i", 0.0938, 0.5286, 0.8027], ["Sr", "2i", 0.1484, 0.3457, 0.4452], ["Sr", "2i", 0.1595, 0.8519, 0.4483], ["Sr", "2i", 0.3405, 0.3992, 0.0497], ["Sr", "2i", 0.3415, 0.9006, 0.052], ["Sr", "2i", 0.4053, 0.2202, 0.6957], ["Sr", "2i", 0.407, 0.7287, 0.7013], ["Ti", "2i", 0.1233, 0.6873, 0.1229], ["Ti", "2i", 0.1262, 0.1861, 0.125], ["Ti", "2i", 0.3736, 0.5642, 0.3716], ["Ti", "2i", 0.3735, 0.0618, 0.3737], ["O", "1a", 0, 0, 0], ["O", "1c", 0, 0.5, 0], ["O", "1f", 0.5, 0, 0.5], ["O", "2i", 0.0031, 0.2524, 0.002], ["O", "2i", 0.1123, 0.2753, 0.7948], ["O", "2i", 0.1122, 0.773, 0.797], ["O", "2i", 0.1361, 0.1018, 0.4552], ["O", "2i", 0.1551, 0.5971, 0.4629], ["O", "2i", 0.248, 0.1213, 0.2478], ["O", "2i", 0.2498, 0.8743, 0.2503], ["O", "2i", 0.2538, 0.6233, 0.251], ["O", "2i", 0.2579, 0.3744, 0.2574], ["O", "2i", 0.3629, 0.1482, 0.0451], ["O", "2i", 0.3627, 0.6465, 0.0448], ["O", "2i", 0.3786, 0.4815, 0.6916], ["O", "2i", 0.3862, 0.9779, 0.7033], ["O", "2i", 0.4942, 0.2541, 0.4964]], "relaxed_in": "r²SCAN+U (U = 1.4 eV on Ti)", "starting_structure": "a guess, made by putting other elements into another crystal's structure, and relaxing or resizing it with learned potentials"}, "values": {"band_gap_eV": 0.0, "gap_of_one_spin_eV": 4.05, "sizes_of_the_largest_moments_within_atomic_spheres_μB": {"Ti": 0.14}}, "ground_state": {"method": "r²SCAN+U", "program": "dft", "energy_above_hull_meV_per_atom": 10, "band_gap_eV": 0.0, "magnetic_order": "ferromagnetic", "kind_of_order_is_decided_in_this_method": false}, "notes_on_the_results": {"notes": ["The bands touch, cross or nearly do, so any gap is under 0.05 eV.", "The band edges aren't followed once the gap has closed, so how far the bands overlap or have crossed is unknown.", "It is a half-metal in HSE06: the minority spin has a gap of 4.05 eV, with the Fermi level about 3.9 eV above the gap's lower edge.", "In r²SCAN+U it is a half-metal too.", "The remaining notes are on the crystal's structure and ground state.", "The lowest calculated mixture of competing phases rests on the fitted energy of Ti, with which that metal's compounds are usually off by 0.1 eV for each of its atoms, and seldom by over 0.3. Alloys and other metal-rich compounds of Ti are left out in r²SCAN+U, and one of them might lower the mixture.", "The magnetic order is undecided, since the lowest states are too close to rank with confidence.", "The crystal comes out as a metal with its U, which suits insulators: a U favours moments, and an order of charges or orbitals that would open a gap can be missed."]}, "run_times": {"this_property": ["HSE06 single point with band energies, 4 runs (55 atoms, 12 k-points, spin-polarised): from 2.5 min (bands at 5 k-points) to 3.9 min (bands at 15 k-points) on 32 vCPUs (AMD EPYC), summing to 13 min.", "PBEsol+U single point, 2 runs (55 atoms, 8 k-points, spin-polarised): 14 to 17 s each on 16 vCPUs (AMD EPYC).", "PBEsol+U search for the lowest filling of the orbitals (55 atoms, 8 k-points, spin-polarised, light settings): 3.1 min on 16 vCPUs (AMD EPYC).", "Together these used 7.9 vCPU-hours."]}}